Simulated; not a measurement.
{"formula": "Bi2Mg4O9", "space_group": "P-3c1", "property": "Bader charges", "method": {"name": "r²SCAN, with Bader's analysis of the density", "program": "our DFT code", "known_error": "In our tests on over 100 crystals, our DFT code's and VASP's mean charges of an element differed by 0.01 e in the median, and by about 0.3 e at most, in perchlorates, where our DFT code's match a calculation with all the electrons."}, "notes": ["A Bader charge is not an oxidation state: in a salt it's usually smaller, and in an alloy it also counts how the atoms share the space.", "Our own script averages the atoms' charges, and gives any maximum of the density on a bond between two like atoms of a non-metal or metalloid to those atoms.", "The values leave out spin–orbit coupling.", "The remaining notes are on the crystal's structure and ground state.", "The gap in r²SCAN is typically 20 to 30% too narrow, by our tests."], "structure": {"cell": {"a": 5.287, "c": 14.23}, "sites": [["Bi", "4c", 0, 0, 0.1406], ["Mg", "4d", "1/3", "2/3", 0.0166], ["Mg", "4d", "1/3", "2/3", 0.3124], ["O", "6f", 0.2966, 0, 0.25], ["O", "12g", 0.0298, 0.3704, 0.9163]], "relaxed_in": "r²SCAN", "starting_structure": "a calculated one from the Alexandria database"}, "values": {"mean_charges_e": {"Bi": 2.54, "Mg": 1.76, "O": -1.35}, "mean_basin_volumes_Å3": {"Bi": 13.0, "Mg": 4.7, "O": 14.2}}, "ground_state": {"method": "r²SCAN", "program": "our DFT code", "energy_above_hull_meV_per_atom": 0, "magnetic_order": "none"}, "run_times": {"this_property": ["Our DFT code, r²SCAN single point with Bader charges (30 atoms, 144 k-points): 9 s on 16 vCPUs (AMD EPYC)."]}}